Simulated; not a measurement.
{"formula": "KFeBr3", "space_group": "Pnma", "property": "a calculation that gave no result", "of": {"calculation": "magnetocrystalline anisotropy", "settings": {"functional": "r2SCAN", "self-consistent": false}}, "method": {"name": "magnetocrystalline anisotropy, for the crystal as relaxed in r²SCAN+U+rVV10 (U = 2.5 eV on Fe)", "program": "dft"}, "notes": ["The remaining notes are on the crystal's structure and ground state.", "In our tests on five chlorides and bromides, the gap in r²SCAN with a U was up to 1.5 eV too narrow.", "r²SCAN+U+rVV10 can choose the wrong magnetic order, or give one to a crystal that really has none."], "structure": {"cell": {"a": 9.162, "b": 4.026, "c": 14.761}, "sites": [["K", "4c", 0.0624, 0.25, 0.1727], ["Fe", "4c", 0.3367, 0.25, 0.9472], ["Br", "4c", 0.222, 0.25, 0.792], ["Br", "4c", 0.3277, 0.25, 0.5071], ["Br", "4c", 0.4765, 0.25, 0.102]], "relaxed_in": "r²SCAN+U+rVV10 (U = 2.5 eV on Fe)", "starting_structure": "a calculated one from the Materials Project"}, "ground_state": {"method": "r²SCAN+U+rVV10", "program": "dft", "energy_above_hull_meV_per_atom": 0, "magnetic_order": "antiferromagnetic"}, "notes_on_the_results": {"notes": ["The anisotropy is not settled, since the spins' response to spin–orbit coupling comes out unstable. An unstable response may be the method's fault, or the calculated collinear order may be no minimum."]}, "run_times": {"this_calculation": ["r²SCAN single point with force-theorem magnetic anisotropy, stopped by an error, 3 runs (20 atoms, 24 k-points, spin-polarised): 71 s to 2.0 min each on 16 vCPUs (AMD EPYC), summing to 4.5 min."]}}